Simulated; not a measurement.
{"formula": "K2Cr2O7", "space_group": "P-1", "property": "relaxed structure and formation energy", "method": {"name": "r²SCAN", "program": "dft", "known_error": "On oxides and halides in our tests, it missed measured formation enthalpies by 0.07 eV per atom and volumes by 1% on average. Its competing phases and elements may have used any of our builds. Put on one zero, their energies agreed within 0.13 meV per atom in nine of ten, but about one magnetic run in fifty ended in another state."}, "notes": ["The hull is built from a list of measured and predicted phases of these elements, in the same method. Most of those were relaxed by a learned potential and then loosely by DFT, which in a few left the potential's cell as it was.", "In our tests the cohesive energies of 22 transition metals missed by 0.4 eV per atom on average, and a compound carries its elements' errors in proportion.", "A label such as K1 counts that element's sites, in the structure's order.", "The formation energy is relative to bcc K, antiferromagnetic bcc Cr and O₂ molecules.", "In a chromate or an alkali metal's vanadate, the gap in r²SCAN can be too wide, as four were by 15 to 23% in our tests."], "caution": "Some of these results are doubtful; see the notes after them.", "structure": {"cell": {"a": 7.376, "b": 7.397, "c": 13.388, "alpha": 94.68, "beta": 98.27, "gamma": 90.5}, "sites": [["K", "2i", 0.1222, 0.1474, 0.14], ["K", "2i", 0.2575, 0.2577, 0.8464], ["K", "2i", 0.296, 0.8357, 0.6409], ["K", "2i", 0.3374, 0.581, 0.341], ["Cr", "2i", 0.1874, 0.069, 0.3891], ["Cr", "2i", 0.1914, 0.3421, 0.583], ["Cr", "2i", 0.1997, 0.6801, 0.0868], ["Cr", "2i", 0.3994, 0.7236, 0.8954], ["O", "2i", 0.0271, 0.9828, 0.3037], ["O", "2i", 0.043, 0.4317, 0.6469], ["O", "2i", 0.0297, 0.8086, 0.0533], ["O", "2i", 0.0787, 0.2038, 0.4772], ["O", "2i", 0.1303, 0.5143, 0.1428], ["O", "2i", 0.2658, 0.8804, 0.8532], ["O", "2i", 0.2905, 0.5955, 0.977], ["O", "2i", 0.302, 0.9132, 0.4442], ["O", "2i", 0.3116, 0.4978, 0.544], ["O", "2i", 0.3206, 0.1963, 0.3374], ["O", "2i", 0.3273, 0.2168, 0.6517], ["O", "2i", 0.3534, 0.7979, 0.1621], ["O", "2i", 0.4134, 0.1894, 0.0436], ["O", "2i", 0.4391, 0.5864, 0.8016]], "relaxed_in": "r²SCAN", "before_relaxation": {"source": "a measured one from the Crystallography Open Database", "space_group": "P-1", "cell": {"a": 7.381, "b": 7.459, "c": 13.391, "alpha": 96.2, "beta": 98.03, "gamma": 90.91}, "sites": [["K", "2i", 0.1034, 0.1692, 0.1404], ["K", "2i", 0.25, 0.2671, 0.8495], ["K", "2i", 0.3049, 0.8476, 0.6358], ["K", "2i", 0.3375, 0.5852, 0.3415], ["Cr", "2i", 0.1829, 0.0742, 0.3865], ["Cr", "2i", 0.1866, 0.3475, 0.5832], ["Cr", "2i", 0.2071, 0.6933, 0.0863], ["Cr", "2i", 0.4082, 0.7311, 0.8928], ["O", "2i", 0.0243, 0.9819, 0.3001], ["O", "2i", 0.04, 0.4392, 0.6489], ["O", "2i", 0.0405, 0.8251, 0.0571], ["O", "2i", 0.0701, 0.2043, 0.4773], ["O", "2i", 0.1313, 0.5291, 0.1393], ["O", "2i", 0.2799, 0.8876, 0.8506], ["O", "2i", 0.2924, 0.6063, 0.973], ["O", "2i", 0.3052, 0.9249, 0.4389], ["O", "2i", 0.3081, 0.5006, 0.5433], ["O", "2i", 0.3109, 0.2073, 0.336], ["O", "2i", 0.323, 0.2262, 0.6517], ["O", "2i", 0.3655, 0.8048, 0.1633], ["O", "2i", 0.4024, 0.1849, 0.0453], ["O", "2i", 0.445, 0.5898, 0.798]]}}, "values": {"formation_energy_eV_per_atom": -2.03, "energy_above_hull_meV_per_atom": 0, "cohesive_energy_eV_per_atom": 4.63, "band_gap_eV": 3.04, "gap_is_direct": true, "least_direct_gap_eV": 3.04, "density_g_per_cm3": 2.71, "volume_Å3_per_atom": 16.37, "magnetic_order": "none", "dimensions_of_bonding": 3, "is_polar": false, "nearest_neighbours_Å": {"Cr–O": 1.6, "K–O": 2.69}, "neighbours": {"K1": "8 O at 2.69 to 3.12 Å [2 more O at 3.72 to 3.81 Å]", "K2": "10 O at 2.72 to 3.35 Å [1 more O at 3.89 Å]", "K3": "9 O (8 at 2.73 to 3.03 and 1 at 3.52 Å) [2 more O at 3.84 to 3.85 Å]", "K4": "9 O at 2.75 to 3.01 Å", "Cr1, Cr2, Cr3 and Cr4": "4 O at 1.60 to 1.78 Å [CrO₄ tetrahedron, uneven bonds]", "O1, O6, O9, O10, O11, O12 and O14": "1 Cr at 1.60 to 1.62 Å and 3 K at 2.72 to 3.12 Å", "O2": "1 Cr at 1.60 Å and 3 K (1 at 2.83, 1 at 3.27 and 1 at 3.52 Å)", "O3": "1 Cr at 1.61 Å and 3 K (2 at 2.71 and 1 at 2.73 Å)", "O4 and O7": "2 Cr at 1.77 to 1.78 Å (126 to 127° apart) and 1 K at 2.92 to 2.98 Å", "O5": "1 Cr at 1.61 Å and 3 K (1 at 2.71, 1 at 2.87 and 1 at 3.35 Å)", "O8 and O13": "1 Cr at 1.60 Å and 2 K at 2.69 to 2.81 Å"}, "shortest_distances_of_other_pairs_Å": {"Cr–Cr": 3.15, "K–Cr": 3.4}, "lowest_mixture_of_other_formulas": [{"formula": "K2Cr3O10", "space_group": "P2_1/c", "share_of_atoms": 0.682, "formation_energy_eV_per_atom": -1.926, "structure_is_from": "the Materials Project"}, {"formula": "K2CrO4", "space_group": "Pnma", "share_of_atoms": 0.318, "formation_energy_eV_per_atom": -2.149, "structure_is_from": "the Materials Project"}], "energy_above_that_mixture_meV_per_atom": -33}, "measured": ["Measured at 296 K: a = 7.381 Å, b = 7.459 Å, c = 13.391 Å, α = 96.20°, β = 98.03° and γ = 90.91° (Weakley et al., Acta Crystallographica B, 2004; COD 2102644). The relaxed volume is 0.7% smaller. In the measured cell, the relaxed fractional coordinates put every atom within 0.22 Å of its measured place.", "Measured: cohesive energy 4777.4 kJ/mol (enthalpy of atomisation at 298 K).", "Measured: cohesive energy 4777.4 kJ/mol (enthalpy of atomisation at 298.15 K).", "Measured: density 2.68 g/cm³ (lopezite).", "Measured: density 2.7 g/cm³ (lopezite).", "Measured: density 2680 kg/m³, or 2.68 g/cm³ (298 K).", "Measured: formation enthalpy -2033 kJ/mol (α, 298.15 K).", "Measured: formation enthalpy -2061.5 kJ/mol, or -1.9424 eV/atom (298.15 K).", "Measured: volume 16.50 Å³/atom (296 K, diffraction).", "Measured: volume 16.42 Å³/atom (diffraction)."], "notes_on_the_results": {"notes": ["DFT reaches this structure both by itself and after a learned potential has taken the relaxation's first steps. No distortion of lower symmetry was looked for, except any that an order of spins or orbitals brings, so the crystal may be unstable against one.", "Through its 4 O, each Cr shares a corner with 1 Cr (Cr–O–Cr 126 to 127°). That count leaves out K.", "Another structure of this formula, a measured one (COD 2010992) in space group C2/c, lies 1 meV per atom below the crystal, which counts as a tie, and has nearly the same volume.", "The relaxed crystal is itself among the listed phases, one from the Materials Project, and the Materials Project or the COD lists a sample in its space group.", "No moments survive from a start with parallel spins.", "The band gap is direct, at a point near k = (0.43, 0.06, 0.33). The valence bands are as high at the zone-boundary point k = (0.5, 0, −0.5), to within 0.01 eV. The conduction bands are as low at the zone-boundary point k = (0, 0.5, −0.5), to within 0.01 eV. Here k is in the reciprocal axes of the conventional cell."]}, "run_times": {"relaxation_and_ground_state": ["The learned potential PET-OMat, first guess at the structure, which DFT may not use (44 atoms): 18 s on 4 vCPUs (AMD EPYC).", "r²SCAN single point, 3 runs (44 atoms): from 19 s (18 k-points, spin-polarised) to 28 s (60 k-points) on 16 vCPUs (AMD EPYC), summing to 67 s.", "r²SCAN relaxation, 2 runs (44 atoms): 9 s (12 k-points, 5 steps) and 24 s (18 k-points, 7 steps) on 16 vCPUs (AMD EPYC).", "r²SCAN single point with band energies, 3 runs (44 atoms, 18 k-points): from 15 s (bands at 15 k-points) to 42 s (bands at 74 k-points) on 16 vCPUs (AMD EPYC), summing to 97 s.", "Together these used 54 vCPU-minutes."]}}